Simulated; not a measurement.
{"formula": "RbK3ZnSb2", "space_group": "P6_3/mmc", "property": "band gap", "method": {"name": "HSE06, without phonons or spin–orbit coupling, but for the values that name the coupling", "program": "dft", "known_error": "In our tests on 150 semiconductors to which it gave 1 to 4 eV, HSE06 missed the measured gap by 0.3 eV on average, and was up to about 1 eV too narrow in ionic ones."}, "notes": ["The change that spin–orbit coupling makes to the gap is from HSE06 made self-consistent with it.", "In our tests on 16 gaps under 4 eV, HSE06 with the coupling was 0.2 eV narrower than measured on average, and it can be 1 eV narrower in an ionic crystal."], "values": {"band_gap_eV": 1.59, "gap_type": "direct", "valence_top_at": "Γ", "conduction_bottom_at": "Γ", "least_direct_gap_eV": 1.59, "band_gap_with_spin_orbit_eV": 1.42, "least_direct_gap_with_spin_orbit_eV": 1.42}, "structure": {"cell": {"a": 6.052, "c": 17.306}, "sites": [["Rb", "2b", 0, 0, 0.25], ["K", "2a", 0, 0, 0], ["K", "4f", "1/3", "2/3", 0.5976], ["Zn", "2c", "1/3", "2/3", 0.25], ["Sb", "4f", "1/3", "2/3", 0.1075]], "relaxed_in": "r²SCAN+rVV10", "starting_structure": "a calculated one, made by putting other elements into a structure from the Materials Project or the Crystallography Open Database and relaxing it with the learned potential PET-OMat"}, "ground_state": {"method": "r²SCAN+rVV10", "program": "dft", "energy_above_hull_meV_per_atom": 1, "band_gap_eV": 1.41, "band_gap_with_spin_orbit_eV": 1.26, "magnetic_order": "none"}, "notes_on_the_results": {"notes": ["The remaining notes are on the crystal's structure and ground state.", "The crystal's relaxation began in space group C222_1 with 14 atoms in the primitive cell, and ended within 0.03 Å of the higher symmetry of space group P6_3/mmc."]}, "run_times": {"this_property": ["HSE06 single point with band energies (14 atoms, 30 k-points, bands at 5 k-points): 35 s on 32 vCPUs (Intel Xeon).", "HSE06 single point (14 atoms, 9 k-points): 15 s on 16 vCPUs (Intel Xeon).", "HSE06+SOC single point (14 atoms, 9 k-points): 96 s on 16 vCPUs (Intel Xeon).", "Together these used 48 vCPU-minutes."]}}